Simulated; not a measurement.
{"step": "Si2Cl6* → SiCl2SiCl3* + Cl*", "covered_by": "CH2CHCH2*, 2 in the cell, or 1.7 a nm²", "face": "NiSi(111)", "about": "Part of a network of reactions for the thermal atomic layer deposition of NiSi on itself. The slab was cut from the crystal at rev-vdW-DF2's lattice (a = 5.156, b = 3.364, c = 5.600 Å), and is 8.2 Å thick, with its lowest 57% of atoms held and Ni and Si outermost. In rev-vdW-DF2 it had the lowest surface energy, by only 1 to 3%, of 39 endings of 9 low-index faces that aren't polar, each in its smallest cell, at chemical potentials midway between those of the film's equilibria with its two neighbouring solids. In rev-vdW-DF2's tests of this slab with Cl, CO and an adatom, a finer k-mesh than the energies' moved an energy of adsorption by up to 0.01 eV (0.8%), a wider cell (where the site was the same) by 0.009 eV (0.7%), and more held layers by 0.03 eV (2.3%), where the percentages are of those energies' mean size.", "method": "Plane-wave PAW DFT in our DFT code. rev-vdW-DF2 made the structures and vibrations, from starts that learned potentials proposed, and r²SCAN+rVV10, optB88-vdW and RPBE are single points on those structures. optB88-vdW is close kin to rev-vdW-DF2, so their agreement shows little. RPBE has no dispersion, so it binds large fragments too weakly, to the slab and to each other. A star marks what is adsorbed. Energies are electronic, with no zero-point energy unless they say so. PET-MAD ran with D3 dispersion. The slab is Ni42Si48, with its lowest 51 atoms held, in a cell of 1.16 nm² by 27.5 Å, with a dipole correction. Its k-mesh is 2×2 shifted for structures and 3×3 shifted for energies, which are extrapolated from a Gaussian smearing of 0.2 eV. Each energy had a search for lower electronic states. rev-vdW-DF2's also tested for a magnet, and the other methods have spin only where it found one. In a bond or a structure the slab's atoms are marked (s) and the layer's (l), and z is from the slab's highest atom under the layer alone. Atoms count as bonded within 1.22 times the sum of their covalent radii plus 0.1 Å, and hollows of different stacking aren't told apart. Wavenumbers are with the slab held still, so by the reduced mass the stretch of a bond to one of its atoms is too low, by up to about half where that atom is much the lighter. The layer is held still too, so the stretch of a heavy atom's bond to one of its light atoms can be several times too low. The layer's copies are spectators, and whatever the equation names is added to them. Every structure has that same count, which stay whole on the slab but are arranged anew, and its energy is taken against the layer alone, as its own search arranged it, which needn't be the lowest way. What is added can squeeze the spectators into the rest of a small cell, which can cost more than on a wide face at this coverage. Only a metal atom that is added, bare or in a complex, may bond to spectators, and not if one of its ligands is their like. Any other bond to one counts as another species, and so as another step. Whether such a layer would form, or last at a process's temperature, isn't tested here. Each reactant and product is at its lowest found, in a cell of its own with the whole layer. But Si2Cl6* was sought by landing the free molecule, so a lower form may lie behind a barrier. A path may pass through such a form, and the values still count from the given one.", "the_layer_alone_in_rev-vdW-DF2": {"copies_by_their_bonds": {"C to 1 Si (×3)": 2}}, "search": "The learned potential PET-MAD began 18 scans and 40 guesses with the bonds half made, tried tops in 96 further arrangements of the spectators, and refined the lowest. DFT tried 3 of its lowest paths, and a lower one may exist. Moves between sites, of the spectators too, are taken to be faster than the step.", "known_errors": ["Against 15 barriers of small molecules on Ru, Rh, Ir and NiAl, derived from measurements (three are those of functionals that match molecular beams, one of them RPBE), the mean absolute error was 0.41 eV (46% of the mean size) in rev-vdW-DF2, 0.50 (55%) in r²SCAN+rVV10, 0.35 (39%) in optB88-vdW and 0.16 (18%) in RPBE. On average rev-vdW-DF2 put the 7 from the gas 0.56 eV (77%) too low, the 5 splittings on the surface 0.29 eV (31%) too low and the 3 recombinations 0.28 eV (22%) too high. In rev-vdW-DF2, 29 differences between them of over 0.2 eV (0.87 on average) were 58% off, and 86% had the right sign. So rev-vdW-DF2 missed our pass mark (0.2 eV and 25%, with differences under 50% off and 85% right in sign). RPBE met it. Trends between faces are barely tested. No measured case had a halogen, a precursor or a large ligand, or was on Mo or a silicide.", "That check is of clean faces. Among spectators only two values were checked, water's binding among O on Ru and CO's barrier to burning among O on Rh (with 0.44 of a layer, against the measured 0.5), and the mean absolute error was 0.18 eV (20% of the mean size) in rev-vdW-DF2, 0.33 (37%) in r²SCAN+rVV10, 0.18 (21%) in optB88-vdW and 0.27 (30%) in RPBE. These are too few for a pass.", "A lower arrangement may exist. A fragment that is no step's reactant has seldom had such a start.", "Of 161 random states and tops on covered faces, a search twice as long from another seed found one lower by over 0.1 eV for 29 (18%), by 1.12 eV at most, and only a higher one for 25. It found one for 1 of the 2 that had none.", "In 14 random cases with no spin in the narrower cells, VASP's r²SCAN+rVV10 gave the saddles' heights over their two ends within 0.008 eV of this program's on average (1.0% of their mean size), and 0.04 eV at worst."], "outcome": "The top is a saddle that was converged on DFT's forces, with a negative curvature along its mode. DFT relaxations from its two sides gave the structures before and after it. Those could stop at 0.05 eV/Å, so either may be a shelf and no true minimum.", "top_above_the_reactants_eV": {"covered": {"rev-vdW-DF2": 0.66, "r²SCAN+rVV10": 0.72, "optB88-vdW": 0.7, "RPBE": 1.11, "range": "0.45 eV, 56% of their mean size (0.06 eV without RPBE)"}, "clean": {"rev-vdW-DF2": 0.41, "r²SCAN+rVV10": 0.53, "optB88-vdW": 0.45, "RPBE": 0.88}}, "top_above_the_free_molecule_eV": {"covered": {"rev-vdW-DF2": 0.04, "r²SCAN+rVV10": 0.06, "optB88-vdW": -0.13, "RPBE": 1.58, "range": "1.71 eV, 378% of their mean size (0.19 eV without RPBE)", "signs": "differ"}, "clean": {"rev-vdW-DF2": -0.13, "r²SCAN+rVV10": -0.05, "optB88-vdW": -0.26, "RPBE": 1.27}}, "rise_of_the_top_from_the_clean_face_eV": {"rev-vdW-DF2": 0.16, "r²SCAN+rVV10": 0.11, "optB88-vdW": 0.12, "RPBE": 0.31, "range": "0.20 eV, 114% of their mean size (0.05 eV without RPBE)", "signs": "agree"}, "rates": {"about": "By transition-state theory, at kT/h over the highest in free energy of the top and the two sides, with no tunnelling, diffusion or count of equivalent paths. Where two fragments meet, a constant is per site, and is to be multiplied by both coverages. The adsorbate's atoms vibrate harmonically on a rigid slab, with imaginary modes and those under 50 cm⁻¹ raised to that, which understates the entropy of what is loosely bound. They leave out the layer's own vibrations and the entropy of its arrangements. The products apart have no energy here, so no rise to them is counted.", "°C": [200, 300, 400], "forward": {"rev-vdW-DF2_zero_point_change_to_the_top_eV": -0.03, "rev-vdW-DF2_prefactor_over_the_top_at_300_°C_per_s": "3.0e+12", "log10_rate_constant_per_s": {"rev-vdW-DF2": [5.7, 6.9, 7.8], "r²SCAN+rVV10": [5.1, 6.4, 7.3], "optB88-vdW": [5.3, 6.6, 7.5], "RPBE": [0.9, 3.0, 4.4], "range": [4.8, 3.9, 3.4], "range_without_RPBE": [0.6, 0.5, 0.5]}}, "from_the_gas": {"about": "Of an ideal gas that is trapped at every collision, and then either leaves or takes this step, on 15 sites a nm². It assumes a free way to where the path begins, which may be a ready hole in the layer, so the real chance may be orders of magnitude lower.", "collisions_per_site_and_s_at_10_Pa": [4900.0, 4500.0, 4100.0], "log10_chance_per_collision_if_the_way_in_is_free": {"rev-vdW-DF2": [-5.4, -5.1, -4.9], "r²SCAN+rVV10": [-5.6, -5.3, -5.0], "optB88-vdW": [-3.5, -3.6, -3.6], "RPBE": [-21.8, -18.7, -16.4], "range": [18.3, 15.1, 12.8], "range_without_RPBE": [2.1, 1.7, 1.4]}}}, "in_rev-vdW-DF2": {"apart": {"Si2Cl6*": "it lies clear of the slab", "Cl*": "Cl to 1 Si"}, "along_the_path": {"before": {"eV_against_the_top_on_the_structures_mesh": -0.65, "parting_Si5–Cl8_Å": 2.05, "bonded": "it lies clear of the slab"}, "top": {"eV_against_the_top_on_the_structures_mesh": 0.0, "parting_Si5–Cl8_Å": 2.23, "bonded": "Cl to 1 Si"}, "after": {"eV_against_the_top_on_the_structures_mesh": -1.74, "parting_Si5–Cl8_Å": 3.14, "bonded": "Si to 1 Ni and 1 Si; Cl to 1 Si"}}, "at_the_top": {"bonds_to_the_slab_Å": {"Cl8–Si(s)": [2.51]}, "own_bonds_Å": {"Cl1–Si2": 2.05, "Si2–Cl3": 2.05, "Si2–Cl4": 2.06, "Si2–Si5": 2.36, "Si5–Cl6": 2.09, "Si5–Cl7": 2.09, "Si5–Cl8": 2.23}, "bader_charge_e": -0.31, "bader_charges_e": {"Cl1": -0.73, "Si2": 2.12, "Cl3": -0.71, "Cl4": -0.74, "Si5": 1.85, "Cl6": -0.71, "Cl7": -0.72, "Cl8": -0.68}, "work_function_eV": {"the_layer_alone": 4.2, "with_it": 4.55}, "wavenumbers_cm-1": "128i 22 26 29 38 49 58 76 81 97 120 125 133 167 181 211 211 253 361 452 487 543 553 561", "to_the_nearest_spectators_Å": ["Cl7–H(l) 2.72", "Cl4–H(l) 2.73"], "structure_Å": "Cl1 0.00 0.00 3.41; Si2 0.85 -1.83 3.81; Cl3 0.67 -2.20 5.82; Cl4 -0.19 -3.31 2.83; Si5 3.12 -1.78 3.18; Cl6 4.08 -1.17 4.93; Cl7 3.85 -3.73 3.06; Cl8 3.50 0.19 2.19; Si(s) 4.28 0.24 -0.20; H(l) 6.44 -3.52 2.28; H(l) 1.51 -5.29 2.04"}}, "notes": ["In RPBE the reactant lies above the free molecule at this structure, so barriers and rates from that state mean little there."], "run_times": ["a search for a fragment's layers with the learned potential PET-MAD (154 atoms): 4,420 s on 16 vCPUs (AMD EPYC).", "anneals by molecular dynamics, and relaxations with a learned potential, and not DFT (106 atoms): 54 s on one shared H100.", "relaxations with a learned potential, and not DFT (106 atoms): 1 s on one shared H100.", "rev-vdW-DF2 relaxation of a slab in our DFT code, 2 runs (106 atoms): 80 to 127 s each on 16 vCPUs (AMD EPYC).", "rev-vdW-DF2 single point on a slab in our DFT code, with a search for lower electronic states, 3 runs (106 to 114 atoms): 76 to 575 s each on 16 vCPUs (AMD EPYC, Intel Xeon).", "a search for a fragment's poses with the learned potential PET-MAD (98 atoms): 642 s on 16 vCPUs (AMD EPYC).", "a search for a step's saddles with the learned potential PET-MAD, 2 runs (98 to 114 atoms): 1,919 to 2,140 s each on 16 vCPUs (AMD EPYC).", "a search for a fragment's poses among spectators with the learned potential PET-MAD (114 atoms): 500 s on 16 vCPUs (Intel Xeon).", "rev-vdW-DF2 search for a saddle and its ends in our DFT code, with the learned potential PET-MAD choosing the steps (114 atoms): 2,866 s on 16 vCPUs (Intel Xeon).", "r²SCAN+rVV10 single point on a slab in our DFT code, with a search for lower electronic states, 2 runs (106 to 114 atoms): 193 to 194 s each on 16 vCPUs (AMD EPYC).", "optB88-vdW single point on a slab in our DFT code, with a search for lower electronic states, 2 runs (106 to 114 atoms): 52 to 65 s each on 16 vCPUs (AMD EPYC).", "RPBE single point on a slab in our DFT code, with a search for lower electronic states, 2 runs (106 to 114 atoms): 52 to 72 s each on 16 vCPUs (AMD EPYC).", "rev-vdW-DF2 force constants of an adsorbate by finite differences in our DFT code, 2 runs (114 atoms): 353 to 379 s each on 16 vCPUs (AMD EPYC)."]}